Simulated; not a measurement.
{"formula": "FrPH2", "space_group": "Pmmn", "property": "relaxed structure and formation energy", "method": {"name": "r²SCAN+rVV10", "program": "dft", "known_error": "On compounds with a large volume per atom in our tests, it missed measured formation enthalpies by 0.06 eV per atom and volumes by 1.7% on average."}, "notes": ["A learned potential took the relaxation's first steps, and DFT finished it. No distortion of lower symmetry was looked for, except any that an order of spins or orbitals brings, so the crystal may be unstable against one.", "The values with spin–orbit coupling rest on a further run, with no atom moved. All the others leave it out.", "The hull is built from a list of measured and predicted phases of these elements, in the same method. Most of those were relaxed by a learned potential and then loosely by DFT, which in a few left the potential's cell as it was.", "The formation energy leaves out zero-point energy, which matters with so much hydrogen.", "Our list of phases has no other structure of this formula, so none was compared.", "Nearly all the compounds of Fr from which the hull is built are copies of like elements' compounds, so a missing competing phase is likelier than usual.", "Francium has no stable isotope, so this crystal is radioactive.", "The gap in r²SCAN+rVV10 is typically 20 to 30% too narrow, by our tests."], "structure": {"origin_choice": 2, "cell": {"a": 4.648, "b": 6.041, "c": 7.696}, "sites": [["Fr", "2a", 0.25, 0.25, 0.2324], ["P", "2a", 0.25, 0.25, 0.7501], ["H", "4f", 0.0267, 0.25, 0.6227]], "relaxed_in": "r²SCAN+rVV10", "before_relaxation": {"source": "a guess, made by putting other elements into another crystal's structure, with its cell estimated from like compounds, by learned potentials and a fit to DFT's volumes", "space_group": "Pmmn", "origin_choice": 2, "cell": {"a": 4.804, "b": 6.003, "c": 7.793}, "sites": [["Fr", "2a", 0.25, 0.25, 0.2416], ["P", "2a", 0.25, 0.25, 0.7567], ["H", "4f", 0.0316, 0.25, 0.6289]]}}, "values": {"formation_energy_eV_per_atom": -0.337, "energy_above_hull_meV_per_atom": 0, "band_gap_eV": 2.05, "gap_is_direct": true, "least_direct_gap_eV": 2.05, "density_g_per_cm3": 3.93, "volume_Å3_per_atom": 27.01, "magnetic_order": "none", "formation_energy_with_spin_orbit_eV_per_atom": -0.339, "band_gap_with_spin_orbit_eV": 2.05, "least_direct_gap_with_spin_orbit_eV": 2.05, "dimensions_of_bonding": 3, "is_polar": false, "nearest_neighbours_Å": {"P–H": 1.43, "Fr–H": 3.18}, "neighbours": {"Fr": "6 H (2 at 3.18 and 4 at 3.47 Å) and 5 P (1 at 3.71 and 4 at 3.81 Å) [1 more P at 3.98 Å]", "P": "2 H at 1.43 Å (93° apart) and 5 Fr (1 at 3.71 and 4 at 3.81 Å)", "H": "1 P at 1.43 Å and 3 Fr (1 at 3.18 and 2 at 3.47 Å)"}, "lowest_mixture_of_other_formulas": [{"formula": "FrPH", "space_group": "P1", "share_of_atoms": 0.75, "formation_energy_eV_per_atom": -0.394, "structure_is_by_analogy": true}, {"formula": "H2", "space_group": "I4/mmm", "share_of_atoms": 0.25, "formation_energy_eV_per_atom": -0.004, "structure_is_from": "the Materials Project"}], "energy_above_that_mixture_meV_per_atom": -41}, "notes_on_the_results": {"notes": ["The formation energy is relative to bcc Fr (a calculated form, as the solid has never been made), black P (measured enthalpies usually start from red P or else from white P, which lies higher) and H₂ molecules.", "The relaxed crystal is itself among the listed phases, one built by analogy with a form of CsPH₂.", "No moments survive from a start with parallel spins.", "The band gap is direct, at Γ."]}, "run_times": {"relaxation_and_ground_state": ["The learned potential PET-MAD, first guess at the structure, which DFT may not use (8 atoms): 11 s on 4 vCPUs (AMD EPYC).", "r²SCAN+rVV10 single point, 3 runs (8 atoms): from 19 s (180 k-points) to 36 s (54 k-points, spin-polarised) on 4 vCPUs (Intel Xeon), summing to 75 s.", "r²SCAN+rVV10 relaxation (8 atoms, 54 k-points, 7 steps): 96 s on 4 vCPUs (Intel Xeon).", "r²SCAN+rVV10 single point with band energies, 2 runs (8 atoms, 54 k-points): 15 s (bands at 4 k-points) and 26 s (bands at 72 k-points) on 4 vCPUs (Intel Xeon).", "r²SCAN+rVV10+SOC single point with band energies (8 atoms, 36 k-points, bands at 10 k-points): 27 s on 16 vCPUs (Intel Xeon).", "Together these used 22 vCPU-minutes."]}}